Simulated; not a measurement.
{"material": "perovskite BaTiO₃ with 1 Bi for Ba and 1 K for Ba in 8 formula units, in the lowest arrangement found, stress-free", "wanted": "its permittivity, soft modes and gap, as a capacitor's dielectric", "series": ["perovskite ATiO₃ with 1 Bi for A and 1 K for A in 8 formula units, in the lowest arrangement found, stress-free: A changes", "perovskite BaTiO₃ with 1 M for Ba and 1 K for Ba in 8 formula units, in the lowest arrangement found, stress-free: M changes", "perovskite BaTiO₃ with 1 Bi for Ba and 1 M for Ba in 8 formula units, in the lowest arrangement found, stress-free: M changes", "perovskite BaTiO₃ with 1 Bi for Ba in 8 formula units, made neutral, in the lowest arrangement found, stress-free: what makes it neutral changes", "perovskite BaMO₃ with 1 Bi for Ba and 1 K for Ba in 8 formula units, in the lowest arrangement found, stress-free: M changes"], "method": "Plane-wave PAW DFT in VASP 6.6.1 (a patched build, r10), at 0 K and without spin, in a neutral periodic cell, Ba₆BiKTi₈O₂₄. It has a cutoff of 600 eV, mostly the GW potentials, a correction for Pulay stress, and 8 k-points, moved a quarter of a step off Γ. The learned potential PET-MAD relaxed all 3 distinct arrangements of the added and missing atoms. It then searched for distortions from 40 shaken starts, and PBEsol relaxed its lowest 3 minima and went on from the lowest. Each functional relaxed the atoms and the lattice itself, and went on downhill wherever a vibration at Γ was unstable, alone or with a strain, whose stiffness was taken from the learned potential. So only distortions with this cell's period were tried. Force constants are by central differences: along all 117 directions in PBEsol, and along the soft and polar ones (12 in r²SCAN+rVV10 and 16 in the LDA) in the others, with PBEsol's between the rest. Optical permittivities and Born charges are by perturbation theory, which VASP doesn't have for meta-GGAs. So each permittivity that is labelled r²SCAN+rVV10 has that functional's structure and forces, but PBEsol's optical part and Born charges on that structure. For fields of 1 MV/cm, the atoms are relaxed at fixed strain under the field's forces on their zero-field Born charges, with the symmetry that the field leaves. Gaps are on a finer mesh through Γ. A hybrid's is for the r²SCAN+rVV10 structure, as PBEsol's gap there plus the hybrid's change from it on a coarse mesh. The dielectric-dependent hybrid is PBE0 with its share of exact exchange set to 1 over PBEsol's mean optical permittivity there.", "definitions": "Permittivities are relative and at fixed strain, for one domain with classical ions at 0 K, and have no part from moving walls, hopping defects or carriers. a, b and c are the conventional axes of the ideal perovskite structure, as this cell deforms them. Where it shears them, values along a, b and c are along the three perpendicular directions that lie nearest to them. A mean is a third of the trace. A numerical range is for every force constant being 0.1 eV/Å² stiffer or softer, and a permittivity is given as over a value where a direction that carries a dipole is too flat to resolve. The permittivity between two fields is the change in electric displacement over the change in field, each applied to the relaxed cell. An axis's soft mode is the lowest transverse vibration that gives at least a tenth of the ions' permittivity along it, or else the one that gives most. Where several give about a tenth, a slight change in the forces can change which that is. A negative frequency is an imaginary one. A polar distortion is one that allows a polarisation which the ions on their ideal sites wouldn't, and may be only a dopant's off-centring. Shifts are from the nearest ideal sites, less the anions' mean shift. Their polarisation has no part from the electrons, and includes that of the atoms that move around a dopant or vacancy, which isn't ferroelectricity. Space groups hold within 0.012 Å, and coordinations are Hoppe's effective ones. A cell's framework is the bonds of the cations on Ti's sites, up to 1.3 times each one's mean length. The cell counts as its phase while it keeps most of the ideal framework's bonds, gains few others, and keeps roughly its shape, so it may be tilted, distorted, or rebuilt around a dopant.", "known_errors": ["Against measurements, where the first method is judged by marks that were set beforehand. In these checks alone, a cell with any polar distortion counts as having a 1/ε of 0, since none of the measured crystals is ferroelectric.", "1/ε of titanates and KTaO₃ at room temperature, in r²SCAN+rVV10, PBEsol and the LDA: 5 values are off by a mean 46%, 61% and 32%, or with signs −43%, −61% and −12% (mark 20%). That misses. Scored again afterwards, with each polar cell's own permittivity: 5 values are off by a mean 36%, 42% and 32%, or with signs −33%, −41% and −12%.", "1/ε of rutile, titanates and BaZrO₃ under 50 K, in r²SCAN+rVV10, PBEsol and the LDA: 6 values are off by a mean 32%, 49% and 31%, or with signs −27%, −49% and −2.7% (mark 20%). That misses.", "1/ε between undoped oxides or their axes, in r²SCAN+rVV10, PBEsol and the LDA: 20 changes are off by 23%, 24% and 26% of their mean size (mark 50%); the sign is right in 20, 20 and 20 of 20 (mark 80%). That passes. Scored again afterwards, with each polar cell's own permittivity: 20 changes are off by 24%, 26% and 26% of their mean size; the sign is right in 20, 19 and 20 of 20.", "1/ε with doping or alloying, in rutile, perovskites and MgO, where Al in rutile has only a sign, in r²SCAN+rVV10, PBEsol and the LDA: 7 changes are off by 132%, 122% and 136% of their mean size (mark 50%); the sign is right in 8, 5 and 7 of 10 (mark 80%). That misses. Scored again afterwards, with each polar cell's own permittivity: 7 changes are off by 62%, 72% and 63% of their mean size; the sign is right in 8, 6 and 7 of 10.", "Whether a crystal, alloy or strained film is ferroelectric when cold, in r²SCAN+rVV10, PBEsol and the LDA: it's right in 17, 15 and 17 of 19 (mark 80%). That passes.", "SrTiO₃'s permittivity between ±1 MV/cm at room temperature, from a fit that is probably extrapolated, and which of two directions in rutile a field lowers more, in r²SCAN+rVV10, PBEsol and the LDA: 1 value is off by 39%, 54% and 17%, or with signs 39%, 54% and 17% (mark 30%); the sign is right in 1, 1 and 1 of 1 (mark 100%). That misses.", "Undoped oxides' soft modes at room temperature, in r²SCAN+rVV10, PBEsol and the LDA: 11 values are off by a mean 17%, 27% and 15%, or with signs −14%, −27% and −9% (mark 15%). That misses.", "Undoped oxides' lattice constants at room temperature, in r²SCAN+rVV10, PBEsol and the LDA: 12 values are off by a mean 0.2%, 0.3% and 1.2%, or with signs −0.2%, −0.3% and −1.2% (mark 0.5%). That passes.", "Undoped oxides' optical permittivity, which for the first method is PBEsol's on its structure, in r²SCAN+rVV10, PBEsol and the LDA: 7 values are off by a mean 15%, 16% and 15%, or with signs 15%, 16% and 15% (mark 10%). That misses.", "Undoped oxides' gaps, mostly optical ones, in HSE06, the dielectric-dependent hybrid, r²SCAN+rVV10, PBEsol and the LDA: 18 values are off by a mean 8%, 6%, 29%, 42% and 40%, or with signs −2.6%, 3.0%, −29%, −42% and −40% (mark 10%); 11 changes are off by 38%, 20%, 38%, 48% and 43% of their mean size (mark 50%); the sign is right in 10, 11, 10, 9 and 10 of 11 (mark 80%). That passes.", "A ferroelectric cell's permittivity is that of one frozen domain. So a dopant or strain that makes it more polar can lower it here, and yet raise it at room temperature, by bringing the Curie point nearer. No such permittivity has a check against measurements.", "A finer k-mesh moved a soft mode's force constant by up to 0.1 eV/Å² in rutile, anatase and SrTiO₃, which is about 3% of a permittivity of 100, and 30% of one of 1,000. Equivalent axes can differ by as much. Four cases were repeated whole on finer meshes, which moved their gaps by under 1%.", "In the first 63 repeats in Quantum ESPRESSO, with other potentials, PBEsol's 1/ε differed by a median 3%. Soft crystals differed more: KTaO₃'s permittivity was about 330 here and 2,500 there, and BaO's 109 and 75.", "A doped cell is one arrangement, and not an average over them. So the arrangement, and the cell's shape, can decide the sign of a change, and of a trend with the share.", "The learned potential slightly favours polar forms. Of the first 135 cells that were searched again from another seed, two ended lower, by 1 and 4 meV per formula unit. "], "doubts": ["Some of these results are doubtful; see the notes after them."], "static_permittivity_along_a_b_c": {"r²SCAN+rVV10": [494, 494, 20.1], "PBEsol": [550, 550, 22.2], "LDA": [416, 416, 27.0]}, "mean_static_permittivity": {"r²SCAN+rVV10": 336, "PBEsol": 376, "LDA": 287}, "principal_static_permittivities": {"r²SCAN+rVV10": [19.5, 472, 520], "PBEsol": [21.6, 540, 570], "LDA": [27.0, 416, 416]}, "optical_permittivity_along_a_b_c": {"PBEsol on the r²SCAN+rVV10 structure": [6.24, 6.24, 5.49], "PBEsol": [6.28, 6.28, 5.55], "LDA": [6.47, 6.47, 5.88]}, "along b (the most polarisable axis in PBEsol)": {"static_permittivity's_numerical_range": {"r²SCAN+rVV10": [376, 750], "PBEsol": [412, 860], "LDA": [345, 530]}, "permittivity_between_fields_of_±1_MV_per_cm": {"r²SCAN+rVV10": 134, "PBEsol": 142, "LDA": 157}, "polarisation_gained_in_each_field_uC_per_cm2": {"r²SCAN+rVV10": [13.28, 10.28], "PBEsol": [13.82, 11.18], "LDA": [13.85, 13.85]}, "energy_stored_in_each_field_J_per_cm3": {"r²SCAN+rVV10": [4.21, 3.93], "PBEsol": [4.5, 4.28], "LDA": [5.34, 5.34]}}, "soft_mode_along_a_b_c_per_cm": {"r²SCAN+rVV10": [48, 48, 158], "PBEsol": [46, 46, 148], "LDA": [53, 53, 180]}, "its_share_of_the_ions'_permittivity": {"r²SCAN+rVV10": [0.46, 0.46, 0.1], "PBEsol": [0.41, 0.41, 0.11], "LDA": [0.61, 0.61, 0.24]}, "the_cell's_lowest_and_highest_optical_vibration_per_cm": {"PBEsol": [41, 788]}, "gap_eV": {"r²SCAN+rVV10": 2.18, "PBEsol": 1.83, "LDA": 1.82, "HSE06": 3.35, "dielectric-dependent hybrid": 3.33}, "dielectric-dependent_hybrid's_share_of_exact_exchange": 0.167, "space_group": {"r²SCAN+rVV10": "Cm, with a polar distortion", "PBEsol": "Cm, with a polar distortion", "LDA": "P4mm, with a polar distortion"}, "a_b_c_A": {"r²SCAN+rVV10": [3.941, 3.941, 4.116], "PBEsol": [3.931, 3.931, 4.097], "LDA": [3.907, 3.907, 4.004]}, "angles_deg": {"r²SCAN+rVV10": [90.0, 90.0, 90.0], "PBEsol": [90.0, 90.0, 90.0], "LDA": [90.0, 90.0, 90.0]}, "volume_per_formula_unit_A3": {"r²SCAN+rVV10": 63.93, "PBEsol": 63.32, "LDA": 61.12}, "mean_polar_shift_of_Ti_along_a_b_c_A": {"r²SCAN+rVV10": [-0.007, -0.007, -0.225], "PBEsol": [-0.007, -0.007, -0.219], "LDA": [0.0, 0.0, -0.173]}, "polarisation_of_the_ions'_shifts_by_formal_charges_uC_per_cm2": {"r²SCAN+rVV10": 35.2, "PBEsol": 34.8, "LDA": 28.8}, "mean_angle_at_the_anions_that_join_octahedra_deg": {"r²SCAN+rVV10": 170.1, "PBEsol": 170.2, "LDA": 171.5}, "what_explains_them_in_r²SCAN+rVV10": {"by_element": {"Ba": {"mean_bond_A": 2.816, "shortest_bond_A": 2.724, "coordination": 11.5, "largest_shift_A": 0.24, "mean_PBEsol_born_charge_along_a_b_c_e": [2.76, 2.76, 2.92]}, "K": {"mean_bond_A": 2.856, "shortest_bond_A": 2.829, "coordination": 12.0, "largest_shift_A": 0.09, "mean_PBEsol_born_charge_along_a_b_c_e": [1.22, 1.22, 1.19]}, "Bi": {"mean_bond_A": 2.37, "shortest_bond_A": 2.303, "coordination": 5.3, "largest_shift_A": 0.65, "mean_PBEsol_born_charge_along_a_b_c_e": [4.67, 4.67, 3.94]}, "Ti": {"mean_bond_A": 1.938, "shortest_bond_A": 1.8, "coordination": 5.0, "largest_shift_A": 0.27, "mean_PBEsol_born_charge_along_a_b_c_e": [6.62, 6.62, 5.23]}, "O": {"largest_shift_A": 0.12, "mean_PBEsol_born_charge_along_a_b_c_e": [-3.14, -3.14, -2.69]}}, "framework's_bonds": {"ideal": 48, "lost": 0, "new": 0}, "valence_edge": {"over_the_mean_potential_at_the_oxygen_cores_eV": 122.51, "elements'_shares": {"O": 0.99}}, "conduction_edge": {"over_the_mean_potential_at_the_oxygen_cores_eV": 124.69, "elements'_shares": {"Ti": 0.95}}}, "changes": {"from": "perovskite BaTiO₃, stress-free", "1000 over the mean static permittivity": {"r²SCAN+rVV10": -17.5, "PBEsol": -15.2, "LDA": -7.7, "methods_agree_on_the_sign": "yes"}, "the permittivity between fields of ±1 MV/cm along the most polarisable axis": {"r²SCAN+rVV10": 80.6, "PBEsol": 75.6, "LDA": -102.0, "methods_agree_on_the_sign": "no"}, "the gap, in eV": {"r²SCAN+rVV10": -0.57, "PBEsol": -0.49, "LDA": -0.31, "HSE06": -0.52, "dielectric-dependent hybrid": -0.55, "methods_agree_on_the_sign": "yes"}}, "r²SCAN+rVV10_structure": {"cell_A": [[7.883, 0.0, 0.002], [0.0, 7.883, 0.002], [0.002, 0.002, 8.231]], "fractional_positions": {"Ba": "0.9996 0.9997 0.9989; 0.0000 0.0000 0.4892; 0.9999 0.4999 0.4815; 0.5000 0.0000 0.4849; 0.4997 0.4996 0.9989; 0.5000 0.5000 0.4892", "K": "0.9997 0.4997 0.0004", "Bi": "0.4995 0.9995 0.9321", "Ti": "0.2504 0.2474 0.2276; 0.2432 0.2566 0.7392; 0.2500 0.7500 0.2276; 0.2431 0.7431 0.7392; 0.7478 0.2478 0.2276; 0.7565 0.2565 0.7393; 0.7474 0.7504 0.2276; 0.7566 0.7432 0.7392", "O": "0.2542 0.2457 0.0089; 0.0009 0.2486 0.2544; 0.2484 0.0009 0.2575; 0.2508 0.2495 0.5201; 0.0000 0.2443 0.7551; 0.2627 0.0000 0.7684; 0.2545 0.7545 0.0088; 0.0011 0.7526 0.2543; 0.2526 0.5011 0.2543; 0.2508 0.7508 0.5201; 0.0000 0.7556 0.7552; 0.2556 0.5000 0.7552; 0.7460 0.2460 0.0089; 0.5007 0.2529 0.2575; 0.7529 0.0007 0.2575; 0.7494 0.2494 0.5201; 0.5000 0.2373 0.7685; 0.7373 0.0000 0.7685; 0.7457 0.7542 0.0089; 0.5009 0.7484 0.2575; 0.7486 0.5009 0.2544; 0.7495 0.7508 0.5201; 0.5000 0.7627 0.7684; 0.7443 0.5000 0.7551"}}, "notes_on_the_results": {"doubts": ["In r²SCAN+rVV10, PBEsol and the LDA a vibration that carries a dipole is so soft that the static permittivity along b (the most polarisable axis in PBEsol) is uncertain by more than 20%.", "The functionals end in different space groups, which adds to their differences.", "In r²SCAN+rVV10, PBEsol and the LDA the cell is polar, so its permittivity may be a frozen ferroelectric's, and far from that at room temperature."]}, "run_times": ["a search with the learned potential PET-MAD (40 atoms): 223 s on 16 vCPUs (Intel Xeon).", "PBEsol relaxation in VASP, 4 runs (40 atoms): 551 to 1,096 s each on 32 vCPUs (AMD EPYC, Intel Xeon).", "PBEsol forces on displaced atoms in VASP, 8 runs (40 atoms): 1,349 to 2,622 s each on 32 vCPUs (AMD EPYC, Intel Xeon).", "r²SCAN+rVV10 relaxation in VASP (40 atoms): 1,336 s on 32 vCPUs (AMD EPYC).", "PBEsol permittivity and Born charges by perturbation theory in VASP, 2 runs (40 atoms): 3,464 to 3,651 s each on 32 vCPUs (Intel Xeon).", "r²SCAN+rVV10 forces on displaced atoms in VASP, 4 runs (40 atoms): 1,040 to 1,689 s each on 32 vCPUs (AMD EPYC, Intel Xeon).", "r²SCAN+rVV10 relaxation under constant forces in VASP, 6 runs (40 atoms): 1,587 to 2,933 s each on 32 vCPUs (AMD EPYC, Intel Xeon).", "r²SCAN+rVV10 levels on a fine mesh in VASP (40 atoms): 890 s on 32 vCPUs (Intel Xeon).", "PBEsol relaxation under constant forces in VASP, 3 runs (40 atoms): 326 to 1,229 s each on 32 vCPUs (AMD EPYC, Intel Xeon).", "PBEsol levels on a fine mesh in VASP, 2 runs (40 atoms): 503 to 629 s each on 32 vCPUs (AMD EPYC, Intel Xeon).", "LDA relaxation in VASP (40 atoms): 1,012 s on 32 vCPUs (AMD EPYC).", "LDA forces on displaced atoms in VASP, 2 runs (40 atoms): 670 to 915 s each on 32 vCPUs (AMD EPYC, Intel Xeon).", "LDA permittivity and Born charges by perturbation theory in VASP (40 atoms): 2,778 s on 32 vCPUs (Intel Xeon).", "LDA relaxation under constant forces in VASP (40 atoms): 565 s on 32 vCPUs (Intel Xeon).", "LDA levels on a fine mesh in VASP (40 atoms): 579 s on 32 vCPUs (Intel Xeon).", "HSE06 single point in VASP (40 atoms): 1,153 s on 32 vCPUs (Intel Xeon).", "dielectric-dependent hybrid single point in VASP (40 atoms): 886 s on 32 vCPUs (AMD EPYC)."]}